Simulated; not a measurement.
{"formula": "MnPd3Pt2", "space_group": "Cmmm", "property": "surface energy and work function", "of": {"face": "(0 0 1)", "terminations": ["PdPt2, with MnPd2 at 1.96 Å beneath it as cut", "MnPd2, with PdPt2 at 1.96 Å beneath it as cut"]}, "method": {"name": "r²SCAN on a slab", "program": "dft", "known_error": "In our r²SCAN tests on four faces of Fe and Ni, work functions were 0.25 to 1.0 eV too low, and Fe's mean surface energy matched measurement; other magnets' are untested."}, "notes": ["The slab was started in the crystal's magnetic order, and no other was tried at the face.", "The surface stress is rough: in our test on one face of a metal, it went from 0.8 to 1.9 N/m with the mesh and the thickness.", "The moments are sizes, for each element's outermost atoms, however deep those lie. Each is within a sphere whose radius is about 0.4 of its atom's shortest bond, so a change in that bond at the face changes the value by that alone.", "The cut breaks 26.3 Pd–Pt (2.76 to 2.81 Å), 8.8 Mn–Pd (2.76 Å), 8.8 Mn–Pt (2.77 Å) and 8.8 Pd–Pd (2.75 Å) bonds per nm², for the two new faces together.", "The slab's two sides differ, so its energy and stress are their means, and any pair of numbers is in the order of the terminations.", "The slab is bare and stoichiometric. A learned potential (PET-OMat) chose its cut and starting positions, from which r²SCAN relaxed it, with its middle held. A reconstruction may have been missed, and no other thickness was tried.", "The values leave out spin–orbit coupling.", "The remaining notes are on the crystal's structure and ground state.", "r²SCAN can give a metal moments that are too large, or that the real one lacks, and can choose the wrong order."], "structure": {"cell": {"a": 3.877, "b": 11.767, "c": 3.924}, "sites": [["Mn", "2a", 0, 0, 0], ["Pd", "2c", 0.5, 0, 0.5], ["Pd", "4i", 0, 0.3365, 0], ["Pt", "4j", 0, 0.1659, 0.5]], "relaxed_in": "r²SCAN", "starting_structure": "a guess, made by putting other elements into another crystal's structure, and relaxing or resizing it with learned potentials", "slab": {"atoms": 36, "thickness_A": 11.8, "surface_cell": {"a": 3.88, "b": 11.77, "gamma": 90.0}}}, "values": {"mean_surface_energy_J_per_m2": 1.91, "work_function_eV": [5.36, 4.68], "mean_tensile_surface_stress_averaged_over_directions_N_per_m": 2.2, "outer_atoms_move_out_from_slab_middle_A": [{"Pd": 0.04, "Pt": -0.09}, {"Mn": -0.09, "Pd": -0.01}], "moment_within_spheres_of_topmost_atoms_μB": [{"Mn": 4.09}, {"Mn": 4.27}], "their_moment_within_spheres_in_the_crystal_μB": [{"Mn": 4.13}, {"Mn": 4.13}]}, "ground_state": {"method": "r²SCAN", "program": "dft", "energy_above_hull_meV_per_atom": 8, "magnetic_order": "antiferromagnetic"}, "run_times": {"this_property": ["The learned potential PET-OMat, first guess at the structure, which DFT may not use (12 atoms): 11 s on 4 vCPUs (AMD EPYC).", "The learned potential PET-OMat, screening and relaxations of candidate slabs, 3 runs (at most 96 atoms): from 20 s (1 face) to 1.7 min (13 faces) on 16 vCPUs (Intel Xeon), summing to 2.6 min.", "r²SCAN relaxation in a fixed cell, 3 runs (spin-polarised, cell with vacuum, 4 steps): from 32 s (12 atoms, 100 k-points) to 3.1 min (60 atoms, 21 k-points) on 16 vCPUs (Intel Xeon), summing to 5.1 min.", "r²SCAN single point, 6 runs (spin-polarised): from 31 s (12 atoms, 1,190 k-points) to 4.9 min (12 atoms, 1,160 k-points) on 16 vCPUs (Intel Xeon), summing to 13 min.", "Together these used 5.6 vCPU-hours.", "These runs were for 3 cuts of its faces together."]}}